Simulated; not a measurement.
{"material": "amorphous Hf₀.₆Be₀.₄O₁.₆ on GaN", "family": "amorphous insulators on GaN and silicon carbide", "design": {"channel": "GaN", "host": "Hf", "guest": "Be", "share": 0.4, "nitrogen": 0}, "what": "one periodic stack of amorphous Hf₀.₆Be₀.₄O₁.₆ and GaN(0001), with two interfaces", "formula": "Be18Ga120Hf27H18N120O81", "method": "Quenched from the melt with the learned potential PET-MAD, and partly relaxed in r²SCAN with the channel's inner planes held. The barriers use this stack's line-up, HSE06 edges for the channel, and dielectric-dependent PBE0 edges for the vibrating glass. The channel is two mirrored halves, whose backs are capped with hydrogen and face each other across a gap.", "check_against_measurements": {"summary": "Barriers for holes were compared with 18 photoemission values from three groups, mostly of simple oxides on GaN. A change of insulator within one group's values was 0.63 eV off, against 1.03 eV for predicting no change, but among the metal oxides alone it was hardly better than predicting no change. Barriers for electrons failed the same check (1.6 eV off, no better than no change), and oxynitrides, the interface's own dipole and the other properties are unchecked.", "properties": {"barrier for holes": {"bar": "missed, with an error in a change of 0.63 eV, where 0.5 was allowed and predicting no change gives 1.03", "least_change_taken_as_resolved": "0.65 eV"}}, "failed": {"barrier for electrons": "an error in a change of 1.63 eV, against a bar of 0.50 and 1.60 for predicting no change"}}, "known_limit": "Against 12 measured cases on GaN and SiC, ten of this method's conduction edges were within about 0.8 eV, as often high as low. MgO's was about 3 eV too low, and that of an oxide of Al and Ti 1.5 eV too high. So a change in the barrier for electrons between insulators was no better than predicting none.", "caveats": ["By our own rule, a cell is partly crystallised if its cations' strongest Bragg peak is over half a perfect crystal's. Glassy ones have 0.15 to 0.4 of it, and some lie between.", "The hybrid's gaps of these glasses can miss those of real films by about 2 eV either way. Silica's is 9.9 eV against a measured 8.9 (Afanas'ev and Stesmans, 2000), and MgO's barriers on GaN are 2.3 eV for holes and 0.1 for electrons, against a measured 1.2 and 2.8 (Supardan and colleagues, 2019)."], "against_photoemission": "This very pair wasn't compared. In the check's HfO₂ on GaN, the barrier for holes is 0.31 eV above the median of 2 series of measurements (whose values span 1.3 eV). This design may miss by another amount.", "quench_ps": 13.8, "partly_crystallised": false, "strongest_bragg_peak_of_the_cations": 0.202, "barriers_ev": {"electrons": 2.069, "holes": 1.096}, "r2scan_gap_at_one_k_point_ev": 2.252, "largest_force_left_ev_angstrom": 0.056, "structure_from_learned_potential": {"lattice_angstrom": [[9.567, 5.524, 0.0], [-9.567, 5.524, 0.0], [0.0, 0.0, 45.646]], "sites_fractional": [["Ga", 0.9974, 0.5005, 0.6137], ["Ga", 0.1651, 0.8316, 0.6148], ["Ga", 0.9996, 0.0005, 0.6127], ["Ga", 0.1643, 0.3295, 0.6143], ["Ga", 0.3318, 0.6669, 0.6149], ["Ga", 0.3329, 0.1676, 0.6148], ["Ga", 0.4957, 0.4973, 0.6143], ["Ga", 0.6638, 0.8322, 0.613], ["Ga", 0.4986, 0.9994, 0.6143], ["Ga", 0.6656, 0.3323, 0.6144], ["Ga", 0.835, 0.6697, 0.6134], ["Ga", 0.8315, 0.1655, 0.6142], ["N", 0.1653, 0.6652, 0.6005], ["N", 0.3318, 1.0, 0.6013], ["N", 0.1675, 0.1656, 0.5998], ["N", 0.3291, 0.4988, 0.6007], ["N", 0.4973, 0.8335, 0.5999], ["N", 0.4996, 0.3336, 0.6007], ["N", 0.6643, 0.6644, 0.6008], ["N", 0.8314, 0.9995, 0.6001], ["N", 0.6651, 0.1649, 0.6002], ["N", 0.83, 0.5, 0.6002], ["N", 0.0026, 0.8355, 0.5995], ["N", 0.9987, 0.3328, 0.6011], ["Ga", 0.1668, 0.6666, 0.5578], ["Ga", 0.333, 0.0, 0.5581], ["Ga", 0.1673, 0.1666, 0.5574], ["Ga", 0.3327, 0.5, 0.5579], ["Ga", 0.4993, 0.8334, 0.5575], ["Ga", 0.5001, 0.3334, 0.5579], ["Ga", 0.6663, 0.6661, 0.5577], ["Ga", 0.8331, 0.0001, 0.5574], ["Ga", 0.6664, 0.1663, 0.5577], ["Ga", 0.8326, 0.4998, 0.5576], ["Ga", 0.0009, 0.8337, 0.5573], ["Ga", 0.0, 0.3333, 0.5579], ["N", 0.0, 0.5, 0.5438], ["N", 0.1667, 0.8333, 0.5438], ["N", 0.0, 0.0, 0.5438], ["N", 0.1667, 0.3333, 0.5438], ["N", 0.3333, 0.6667, 0.5438], ["N", 0.3333, 0.1667, 0.5438], ["N", 0.5, 0.5, 0.5438], ["N", 0.6667, 0.8333, 0.5438], ["N", 0.5, 0.0, 0.5438], ["N", 0.6667, 0.3333, 0.5438], ["N", 0.8333, 0.6667, 0.5438], ["N", 0.8333, 0.1667, 0.5438], ["Ga", 0.0, 0.5, 0.5009], ["Ga", 0.1667, 0.8333, 0.5009], ["Ga", 0.0, 0.0, 0.5009], ["Ga", 0.1667, 0.3333, 0.5009], ["Ga", 0.3333, 0.6667, 0.5009], ["Ga", 0.3333, 0.1667, 0.5009], ["Ga", 0.5, 0.5, 0.5009], ["Ga", 0.6667, 0.8333, 0.5009], ["Ga", 0.5, 0.0, 0.5009], ["Ga", 0.6667, 0.3333, 0.5009], ["Ga", 0.8333, 0.6667, 0.5009], ["Ga", 0.8333, 0.1667, 0.5009], ["N", 0.1667, 0.6667, 0.4869], ["N", 0.3333, 1.0, 0.4869], ["N", 0.1667, 0.1667, 0.4869], ["N", 0.3333, 0.5, 0.4869], ["N", 0.5, 0.8333, 0.4869], ["N", 0.5, 0.3333, 0.4869], ["N", 0.6667, 0.6667, 0.4869], ["N", 0.8333, 1.0, 0.4869], ["N", 0.6667, 0.1667, 0.4869], ["N", 0.8333, 0.5, 0.4869], ["N", 0.0, 0.8333, 0.4869], ["N", 1.0, 0.3333, 0.4869], ["Ga", 0.1667, 0.6667, 0.444], ["Ga", 0.3333, 1.0, 0.444], ["Ga", 0.1667, 0.1667, 0.444], ["Ga", 0.3333, 0.5, 0.444], ["Ga", 0.5, 0.8333, 0.444], ["Ga", 0.5, 0.3333, 0.444], ["Ga", 0.6667, 0.6667, 0.444], ["Ga", 0.8333, 1.0, 0.444], ["Ga", 0.6667, 0.1667, 0.444], ["Ga", 0.8333, 0.5, 0.444], ["Ga", 0.0, 0.8333, 0.444], ["Ga", 1.0, 0.3333, 0.444], ["N", 0.0, 0.5, 0.43], ["N", 0.1667, 0.8333, 0.43], ["N", 0.0, 0.0, 0.43], ["N", 0.1667, 0.3333, 0.43], ["N", 0.3333, 0.6667, 0.43], ["N", 0.3333, 0.1667, 0.43], ["N", 0.5, 0.5, 0.43], ["N", 0.6667, 0.8333, 0.43], ["N", 0.5, 0.0, 0.43], ["N", 0.6667, 0.3333, 0.43], ["N", 0.8333, 0.6667, 0.43], ["N", 0.8333, 0.1667, 0.43], ["Ga", 0.0, 0.5, 0.3871], ["Ga", 0.1667, 0.8333, 0.3871], ["Ga", 0.0, 0.0, 0.3871], ["Ga", 0.1667, 0.3333, 0.3871], ["Ga", 0.3333, 0.6667, 0.3871], ["Ga", 0.3333, 0.1667, 0.3871], ["Ga", 0.5, 0.5, 0.3871], ["Ga", 0.6667, 0.8333, 0.3871], ["Ga", 0.5, 0.0, 0.3871], ["Ga", 0.6667, 0.3333, 0.3871], ["Ga", 0.8333, 0.6667, 0.3871], ["Ga", 0.8333, 0.1667, 0.3871], ["N", 0.1667, 0.6667, 0.3731], ["N", 0.3333, 1.0, 0.3731], ["N", 0.1667, 0.1667, 0.3731], ["N", 0.3333, 0.5, 0.3731], ["N", 0.5, 0.8333, 0.3731], ["N", 0.5, 0.3333, 0.3731], ["N", 0.6667, 0.6667, 0.3731], ["N", 0.8333, 1.0, 0.3731], ["N", 0.6667, 0.1667, 0.3731], ["N", 0.8333, 0.5, 0.3731], ["N", 0.0, 0.8333, 0.3731], ["N", 1.0, 0.3333, 0.3731], ["H", 0.3333, 1.0, 0.3507], ["H", 0.1667, 0.1667, 0.3507], ["H", 0.3333, 0.5, 0.3507], ["H", 0.5, 0.8333, 0.3507], ["H", 0.6667, 0.6667, 0.3507], ["H", 0.6667, 0.1667, 0.3507], ["H", 0.8333, 0.5, 0.3507], ["H", 0.0, 0.8333, 0.3507], ["H", 1.0, 0.3333, 0.3507], ["Ga", 0.0014, 0.4995, 0.9997], ["Ga", 0.1624, 0.8298, 0.9998], ["Ga", 0.0011, 0.0002, 0.0015], ["Ga", 0.1664, 0.3326, 0.0005], ["Ga", 0.3389, 0.6726, 0.0036], ["Ga", 0.3321, 0.163, 0.0011], ["Ga", 0.4965, 0.4978, 0.0024], ["Ga", 0.6696, 0.837, 0.0007], ["Ga", 0.5014, 0.0026, 0.9977], ["Ga", 0.6617, 0.3346, 0.9983], ["Ga", 0.8276, 0.6648, 0.9983], ["Ga", 0.8404, 0.1705, 0.998], ["N", 0.1679, 0.6675, 0.0142], ["N", 0.3325, 0.9954, 0.0137], ["N", 0.1678, 0.167, 0.0145], ["N", 0.3307, 0.5002, 0.0152], ["N", 0.5057, 0.841, 0.0149], ["N", 0.4963, 0.3305, 0.0151], ["N", 0.6651, 0.6679, 0.0139], ["N", 0.8352, 0.0027, 0.0145], ["N", 0.67, 0.17, 0.0114], ["N", 0.8309, 0.4989, 0.0129], ["N", 0.9951, 0.8296, 0.0141], ["N", 0.0014, 0.3347, 0.0141], ["Ga", 0.1662, 0.6668, 0.057], ["Ga", 0.3336, 0.9988, 0.0565], ["Ga", 0.1671, 0.1669, 0.0572], ["Ga", 0.3327, 0.4995, 0.0576], ["Ga", 0.5017, 0.8356, 0.0572], ["Ga", 0.4999, 0.3326, 0.0573], ["Ga", 0.6674, 0.6675, 0.0568], ["Ga", 0.8336, 0.0009, 0.0569], ["Ga", 0.6675, 0.1672, 0.0554], ["Ga", 0.8326, 0.4997, 0.056], ["Ga", 0.999, 0.8323, 0.0567], ["Ga", 0.9998, 0.3333, 0.0567], ["N", 0.0, 0.5, 0.0709], ["N", 0.1667, 0.8333, 0.0709], ["N", 0.0, 0.0, 0.0709], ["N", 0.1667, 0.3333, 0.0709], ["N", 0.3333, 0.6667, 0.0709], ["N", 0.3333, 0.1667, 0.0709], ["N", 0.5, 0.5, 0.0709], ["N", 0.6667, 0.8333, 0.0709], ["N", 0.5, 0.0, 0.0709], ["N", 0.6667, 0.3333, 0.0709], ["N", 0.8333, 0.6667, 0.0709], ["N", 0.8333, 0.1667, 0.0709], ["Ga", 0.0, 0.5, 0.1138], ["Ga", 0.1667, 0.8333, 0.1138], ["Ga", 0.0, 0.0, 0.1138], ["Ga", 0.1667, 0.3333, 0.1138], ["Ga", 0.3333, 0.6667, 0.1138], ["Ga", 0.3333, 0.1667, 0.1138], ["Ga", 0.5, 0.5, 0.1138], ["Ga", 0.6667, 0.8333, 0.1138], ["Ga", 0.5, 0.0, 0.1138], ["Ga", 0.6667, 0.3333, 0.1138], ["Ga", 0.8333, 0.6667, 0.1138], ["Ga", 0.8333, 0.1667, 0.1138], ["N", 0.1667, 0.6667, 0.1278], ["N", 0.3333, 1.0, 0.1278], ["N", 0.1667, 0.1667, 0.1278], ["N", 0.3333, 0.5, 0.1278], ["N", 0.5, 0.8333, 0.1278], ["N", 0.5, 0.3333, 0.1278], ["N", 0.6667, 0.6667, 0.1278], ["N", 0.8333, 1.0, 0.1278], ["N", 0.6667, 0.1667, 0.1278], ["N", 0.8333, 0.5, 0.1278], ["N", 0.0, 0.8333, 0.1278], ["N", 1.0, 0.3333, 0.1278], ["Ga", 0.1667, 0.6667, 0.1707], ["Ga", 0.3333, 1.0, 0.1707], ["Ga", 0.1667, 0.1667, 0.1707], ["Ga", 0.3333, 0.5, 0.1707], ["Ga", 0.5, 0.8333, 0.1707], ["Ga", 0.5, 0.3333, 0.1707], ["Ga", 0.6667, 0.6667, 0.1707], ["Ga", 0.8333, 1.0, 0.1707], ["Ga", 0.6667, 0.1667, 0.1707], ["Ga", 0.8333, 0.5, 0.1707], ["Ga", 0.0, 0.8333, 0.1707], ["Ga", 1.0, 0.3333, 0.1707], ["N", 0.0, 0.5, 0.1847], ["N", 0.1667, 0.8333, 0.1847], ["N", 0.0, 0.0, 0.1847], ["N", 0.1667, 0.3333, 0.1847], ["N", 0.3333, 0.6667, 0.1847], ["N", 0.3333, 0.1667, 0.1847], ["N", 0.5, 0.5, 0.1847], ["N", 0.6667, 0.8333, 0.1847], ["N", 0.5, 0.0, 0.1847], ["N", 0.6667, 0.3333, 0.1847], ["N", 0.8333, 0.6667, 0.1847], ["N", 0.8333, 0.1667, 0.1847], ["Ga", 0.0, 0.5, 0.2276], ["Ga", 0.1667, 0.8333, 0.2276], ["Ga", 0.0, 0.0, 0.2276], ["Ga", 0.1667, 0.3333, 0.2276], ["Ga", 0.3333, 0.6667, 0.2276], ["Ga", 0.3333, 0.1667, 0.2276], ["Ga", 0.5, 0.5, 0.2276], ["Ga", 0.6667, 0.8333, 0.2276], ["Ga", 0.5, 0.0, 0.2276], ["Ga", 0.6667, 0.3333, 0.2276], ["Ga", 0.8333, 0.6667, 0.2276], ["Ga", 0.8333, 0.1667, 0.2276], ["N", 0.1667, 0.6667, 0.2416], ["N", 0.3333, 1.0, 0.2416], ["N", 0.1667, 0.1667, 0.2416], ["N", 0.3333, 0.5, 0.2416], ["N", 0.5, 0.8333, 0.2416], ["N", 0.5, 0.3333, 0.2416], ["N", 0.6667, 0.6667, 0.2416], ["N", 0.8333, 1.0, 0.2416], ["N", 0.6667, 0.1667, 0.2416], ["N", 0.8333, 0.5, 0.2416], ["N", 0.0, 0.8333, 0.2416], ["N", 1.0, 0.3333, 0.2416], ["H", 0.3333, 1.0, 0.264], ["H", 0.1667, 0.1667, 0.264], ["H", 0.3333, 0.5, 0.264], ["H", 0.5, 0.8333, 0.264], ["H", 0.6667, 0.6667, 0.264], ["H", 0.6667, 0.1667, 0.264], ["H", 0.8333, 0.5, 0.264], ["H", 0.0, 0.8333, 0.264], ["H", 1.0, 0.3333, 0.264], ["O", 0.7359, 0.6358, 0.8839], ["Hf", 0.3333, 0.5218, 0.9387], ["Hf", 0.5011, 0.1721, 0.6817], ["O", 0.8303, 0.6482, 0.7491], ["Be", 0.0016, 0.7337, 0.8302], ["O", 0.5865, 0.0125, 0.79], ["O", 0.0749, 0.2853, 0.8239], ["O", 0.9633, 0.0015, 0.7497], ["O", 0.6461, 0.827, 0.6534], ["O", 0.5005, 0.8301, 0.7003], ["O", 0.9861, 0.8321, 0.9102], ["O", 0.4269, 0.9322, 0.8651], ["O", 0.3871, 0.6914, 0.9637], ["Be", 0.0986, 0.8203, 0.8889], ["Be", 0.4766, 0.6777, 0.8911], ["Hf", 0.5369, 0.9206, 0.8289], ["Hf", 0.6292, 0.2043, 0.7819], ["O", 0.8504, 0.7214, 0.8282], ["Hf", 0.9762, 0.6321, 0.9359], ["Hf", 0.8969, 0.5362, 0.774], ["O", 0.4882, 0.3274, 0.7043], ["Hf", 0.1561, 0.9918, 0.9357], ["O", 0.7115, 0.8266, 0.7631], ["O", 0.8249, 0.3718, 0.8023], ["O", 0.5305, 0.5122, 0.7598], ["O", 0.4652, 0.4923, 0.6547], ["O", 0.3635, 0.7096, 0.9095], ["Be", 0.3665, 0.0233, 0.8776], ["O", 0.7985, 0.4854, 0.914], ["O", 0.6505, 0.6541, 0.7069], ["Be", 0.8495, 0.0028, 0.9513], ["Be", 0.7237, 0.5962, 0.8466], ["Be", 0.3164, 0.0201, 0.7399], ["O", 0.4916, 0.9989, 0.6559], ["O", 0.3507, 0.6867, 0.6552], ["O", 0.6936, 0.8706, 0.9594], ["O", 0.8028, 0.6387, 0.9575], ["O", 0.1265, 0.5423, 0.85], ["O", 0.2349, 0.1098, 0.7462], ["Hf", 0.2493, 0.7236, 0.8685], ["Hf", 0.2166, 0.3412, 0.7929], ["Be", 0.8552, 0.9553, 0.7751], ["O", 0.3107, 0.3332, 0.8645], ["O", 0.2496, 0.9521, 0.9013], ["O", 0.5639, 0.5251, 0.8368], ["Hf", 0.4456, 0.3144, 0.8376], ["Hf", 0.8111, 0.8422, 0.8959], ["Be", 0.0588, 0.1405, 0.6705], ["O", 0.1093, 0.7985, 0.8548], ["O", 0.3903, 0.6224, 0.8615], ["O", 0.5044, 0.9935, 0.9568], ["O", 0.6699, 0.1618, 0.7009], ["Hf", 0.2283, 0.734, 0.7812], ["O", 0.8248, 0.1633, 0.6553], ["O", 0.3482, 0.663, 0.7576], ["O", 0.9744, 0.826, 0.6989], ["Hf", 0.3156, 0.3239, 0.6828], ["Hf", 0.5167, 0.6706, 0.7759], ["O", 0.1229, 0.8173, 0.9598], ["O", 0.3941, 0.1679, 0.8682], ["Hf", 0.325, 0.8281, 0.6829], ["O", 0.0366, 0.6872, 0.8006], ["O", 0.3618, 0.5206, 0.8067], ["O", 0.8799, 0.0215, 0.9169], ["O", 0.4925, 0.5664, 0.9116], ["Hf", 0.523, 0.851, 0.9365], ["O", 0.6199, 0.8272, 0.8975], ["Be", 0.9356, 0.858, 0.6678], ["Hf", 0.8294, 0.823, 0.7274], ["Hf", 0.1766, 0.4087, 0.8648], ["Be", 0.4739, 0.6079, 0.8346], ["O", 0.7193, 0.0911, 0.8428], ["O", 0.9916, 0.0006, 0.6533], ["O", 0.9707, 0.4998, 0.6538], ["O", 0.6628, 0.3058, 0.6544], ["O", 0.3263, 0.1308, 0.9606], ["O", 0.3555, 0.189, 0.6557], ["Hf", 0.1687, 0.4962, 0.7271], ["Hf", 0.0439, 0.223, 0.9254], ["O", 0.4636, 0.3074, 0.9158], ["Hf", 0.903, 0.1189, 0.8431], ["O", 0.3303, 0.7894, 0.8188], ["O", 0.176, 0.426, 0.9088], ["O", 0.133, 0.1666, 0.7007], ["O", 0.156, 0.2853, 0.6537], ["Be", 0.7409, 0.365, 0.8297], ["O", 0.4834, 0.4958, 0.9624], ["O", 0.0998, 0.6783, 0.901], ["O", 0.8046, 0.9552, 0.7018], ["O", 0.9945, 0.2338, 0.8792], ["O", 0.8748, 0.7118, 0.6524], ["O", 0.0007, 0.3669, 0.7056], ["O", 0.1616, 0.669, 0.7036], ["O", 0.0676, 0.5499, 0.7585], ["Be", 0.3327, 0.2401, 0.8926], ["O", 0.5819, 0.2583, 0.82], ["O", 0.571, 0.7603, 0.818], ["O", 0.8801, 0.9356, 0.8584], ["O", 0.2582, 0.8822, 0.7574], ["O", 0.002, 0.0067, 0.9607], ["O", 0.1674, 0.8096, 0.6553], ["O", 0.3236, 0.2404, 0.8], ["Be", 0.8609, 0.8632, 0.8276], ["O", 0.1823, 0.1648, 0.9119], ["Hf", 0.8406, 0.3345, 0.6814], ["Be", 0.1053, 0.0996, 0.7328], ["Be", 0.7878, 0.5255, 0.8834], ["Hf", 0.6221, 0.4943, 0.9314], ["O", 0.1612, 0.3469, 0.7536], ["Be", 0.3371, 0.1729, 0.7707], ["Hf", 0.5029, 0.6621, 0.6799], ["O", 0.6079, 0.333, 0.9595], ["O", 0.7168, 0.3726, 0.7528], ["O", 0.8193, 0.4951, 0.6999], ["O", 0.4552, 0.1484, 0.7617], ["O", 0.331, 0.5, 0.7023], ["O", 0.3585, 0.0044, 0.7056], ["Be", 0.4638, 0.2349, 0.9451], ["Hf", 0.6792, 0.995, 0.6811], ["O", 0.8882, 0.9877, 0.8073], ["Hf", 0.6465, 0.485, 0.7298], ["Hf", 0.9897, 0.6598, 0.6818], ["O", 0.0139, 0.5113, 0.9599], ["O", 0.884, 0.161, 0.959], ["O", 0.1824, 0.3429, 0.9598], ["O", 0.7647, 0.472, 0.8523]]}, "structure_after_r2scan": {"lattice_angstrom": [[9.567, 5.524, 0.0], [-9.567, 5.524, 0.0], [0.0, 0.0, 45.646]], "sites_fractional": [["Ga", 0.9985, 0.5009, 0.614], ["Ga", 0.1663, 0.8324, 0.6149], ["Ga", 0.0008, 0.001, 0.613], ["Ga", 0.1651, 0.3295, 0.6148], ["Ga", 0.3327, 0.6675, 0.6153], ["Ga", 0.3342, 0.1683, 0.6151], ["Ga", 0.4968, 0.4982, 0.6145], ["Ga", 0.6647, 0.8331, 0.6133], ["Ga", 0.4995, 0.0, 0.6146], ["Ga", 0.6667, 0.3329, 0.6147], ["Ga", 0.8361, 0.6702, 0.6136], ["Ga", 0.8322, 0.166, 0.6144], ["N", 0.1663, 0.666, 0.6007], ["N", 0.3329, 0.0007, 0.6014], ["N", 0.1686, 0.1661, 0.6], ["N", 0.3298, 0.4991, 0.601], ["N", 0.4983, 0.834, 0.6001], ["N", 0.5007, 0.3344, 0.6008], ["N", 0.6653, 0.6654, 0.601], ["N", 0.8326, 0.0001, 0.6003], ["N", 0.6659, 0.1656, 0.6003], ["N", 0.8313, 0.5007, 0.6004], ["N", 0.0037, 0.8362, 0.5996], ["N", 0.9997, 0.3332, 0.6013], ["Ga", 0.167, 0.6667, 0.558], ["Ga", 0.3332, 0.0002, 0.5582], ["Ga", 0.1674, 0.1667, 0.5576], ["Ga", 0.3326, 0.5, 0.5582], ["Ga", 0.4994, 0.8336, 0.5577], ["Ga", 0.5003, 0.3335, 0.558], ["Ga", 0.6664, 0.6662, 0.5579], ["Ga", 0.8332, 0.0002, 0.5576], ["Ga", 0.6664, 0.1663, 0.5578], ["Ga", 0.8327, 0.4999, 0.5578], ["Ga", 0.0011, 0.8339, 0.5574], ["Ga", 0.0002, 0.3334, 0.5581], ["N", 0.0, 0.5, 0.5438], ["N", 0.1667, 0.8333, 0.5438], ["N", 0.0, 0.0, 0.5438], ["N", 0.1667, 0.3333, 0.5438], ["N", 0.3333, 0.6667, 0.5438], ["N", 0.3333, 0.1667, 0.5438], ["N", 0.5, 0.5, 0.5438], ["N", 0.6667, 0.8333, 0.5438], ["N", 0.5, 0.0, 0.5438], ["N", 0.6667, 0.3333, 0.5438], ["N", 0.8333, 0.6667, 0.5438], ["N", 0.8333, 0.1667, 0.5438], ["Ga", 0.0, 0.5, 0.5009], ["Ga", 0.1667, 0.8333, 0.5009], ["Ga", 0.0, 0.0, 0.5009], ["Ga", 0.1667, 0.3333, 0.5009], ["Ga", 0.3333, 0.6667, 0.5009], ["Ga", 0.3333, 0.1667, 0.5009], ["Ga", 0.5, 0.5, 0.5009], ["Ga", 0.6667, 0.8333, 0.5009], ["Ga", 0.5, 0.0, 0.5009], ["Ga", 0.6667, 0.3333, 0.5009], ["Ga", 0.8333, 0.6667, 0.5009], ["Ga", 0.8333, 0.1667, 0.5009], ["N", 0.1667, 0.6667, 0.4869], ["N", 0.3333, 1.0, 0.4869], ["N", 0.1667, 0.1667, 0.4869], ["N", 0.3333, 0.5, 0.4869], ["N", 0.5, 0.8333, 0.4869], ["N", 0.5, 0.3333, 0.4869], ["N", 0.6667, 0.6667, 0.4869], ["N", 0.8333, 1.0, 0.4869], ["N", 0.6667, 0.1667, 0.4869], ["N", 0.8333, 0.5, 0.4869], ["N", 0.0, 0.8333, 0.4869], ["N", 1.0, 0.3333, 0.4869], ["Ga", 0.1667, 0.6667, 0.444], ["Ga", 0.3333, 1.0, 0.444], ["Ga", 0.1667, 0.1667, 0.444], ["Ga", 0.3333, 0.5, 0.444], ["Ga", 0.5, 0.8333, 0.444], ["Ga", 0.5, 0.3333, 0.444], ["Ga", 0.6667, 0.6667, 0.444], ["Ga", 0.8333, 1.0, 0.444], ["Ga", 0.6667, 0.1667, 0.444], ["Ga", 0.8333, 0.5, 0.444], ["Ga", 0.0, 0.8333, 0.444], ["Ga", 1.0, 0.3333, 0.444], ["N", 0.0, 0.5, 0.43], ["N", 0.1667, 0.8333, 0.43], ["N", 0.0, 0.0, 0.43], ["N", 0.1667, 0.3333, 0.43], ["N", 0.3333, 0.6667, 0.43], ["N", 0.3333, 0.1667, 0.43], ["N", 0.5, 0.5, 0.43], ["N", 0.6667, 0.8333, 0.43], ["N", 0.5, 0.0, 0.43], ["N", 0.6667, 0.3333, 0.43], ["N", 0.8333, 0.6667, 0.43], ["N", 0.8333, 0.1667, 0.43], ["Ga", 0.0, 0.5, 0.3871], ["Ga", 0.1667, 0.8333, 0.3871], ["Ga", 0.0, 0.0, 0.3871], ["Ga", 0.1667, 0.3333, 0.3871], ["Ga", 0.3333, 0.6667, 0.3871], ["Ga", 0.3333, 0.1667, 0.3871], ["Ga", 0.5, 0.5, 0.3871], ["Ga", 0.6667, 0.8333, 0.3871], ["Ga", 0.5, 0.0, 0.3871], ["Ga", 0.6667, 0.3333, 0.3871], ["Ga", 0.8333, 0.6667, 0.3871], ["Ga", 0.8333, 0.1667, 0.3871], ["N", 0.1667, 0.6667, 0.3731], ["N", 0.3333, 1.0, 0.3731], ["N", 0.1667, 0.1667, 0.3731], ["N", 0.3333, 0.5, 0.3731], ["N", 0.5, 0.8333, 0.3731], ["N", 0.5, 0.3333, 0.3731], ["N", 0.6667, 0.6667, 0.3731], ["N", 0.8333, 1.0, 0.3731], ["N", 0.6667, 0.1667, 0.3731], ["N", 0.8333, 0.5, 0.3731], ["N", 0.0, 0.8333, 0.3731], ["N", 1.0, 0.3333, 0.3731], ["H", 0.3333, 1.0, 0.3507], ["H", 0.1667, 0.1667, 0.3507], ["H", 0.3333, 0.5, 0.3507], ["H", 0.5, 0.8333, 0.3507], ["H", 0.6667, 0.6667, 0.3507], ["H", 0.6667, 0.1667, 0.3507], ["H", 0.8333, 0.5, 0.3507], ["H", 0.0, 0.8333, 0.3507], ["H", 1.0, 0.3333, 0.3507], ["Ga", 0.001, 0.4991, 0.9998], ["Ga", 0.163, 0.8292, 0.9998], ["Ga", 0.0022, 0.9999, 0.0013], ["Ga", 0.1672, 0.3329, 0.0002], ["Ga", 0.3403, 0.672, 0.0034], ["Ga", 0.3331, 0.1627, 0.0012], ["Ga", 0.4967, 0.4973, 0.0028], ["Ga", 0.6708, 0.8371, 0.0006], ["Ga", 0.5022, 0.002, 0.998], ["Ga", 0.6627, 0.3335, 0.9988], ["Ga", 0.8286, 0.6642, 0.9987], ["Ga", 0.8417, 0.17, 0.9976], ["N", 0.1689, 0.6671, 0.014], ["N", 0.3331, 0.9949, 0.0138], ["N", 0.1689, 0.1673, 0.0143], ["N", 0.3311, 0.5, 0.0153], ["N", 0.5067, 0.8405, 0.0149], ["N", 0.4971, 0.33, 0.0153], ["N", 0.6658, 0.6677, 0.014], ["N", 0.8367, 0.0026, 0.0145], ["N", 0.6712, 0.1691, 0.0116], ["N", 0.8314, 0.4986, 0.0132], ["N", 0.9962, 0.8294, 0.0141], ["N", 0.0022, 0.3345, 0.014], ["Ga", 0.1664, 0.6668, 0.0568], ["Ga", 0.3336, 0.9987, 0.0565], ["Ga", 0.1672, 0.1671, 0.057], ["Ga", 0.3324, 0.4994, 0.0576], ["Ga", 0.5018, 0.8355, 0.0572], ["Ga", 0.4998, 0.3325, 0.0574], ["Ga", 0.6675, 0.6676, 0.0568], ["Ga", 0.8338, 0.0009, 0.0568], ["Ga", 0.6677, 0.1671, 0.0555], ["Ga", 0.8326, 0.4997, 0.0562], ["Ga", 0.999, 0.8324, 0.0567], ["Ga", 0.9999, 0.3332, 0.0565], ["N", 0.0, 0.5, 0.0709], ["N", 0.1667, 0.8333, 0.0709], ["N", 0.0, 0.0, 0.0709], ["N", 0.1667, 0.3333, 0.0709], ["N", 0.3333, 0.6667, 0.0709], ["N", 0.3333, 0.1667, 0.0709], ["N", 0.5, 0.5, 0.0709], ["N", 0.6667, 0.8333, 0.0709], ["N", 0.5, 0.0, 0.0709], ["N", 0.6667, 0.3333, 0.0709], ["N", 0.8333, 0.6667, 0.0709], ["N", 0.8333, 0.1667, 0.0709], ["Ga", 0.0, 0.5, 0.1138], ["Ga", 0.1667, 0.8333, 0.1138], ["Ga", 0.0, 0.0, 0.1138], ["Ga", 0.1667, 0.3333, 0.1138], ["Ga", 0.3333, 0.6667, 0.1138], ["Ga", 0.3333, 0.1667, 0.1138], ["Ga", 0.5, 0.5, 0.1138], ["Ga", 0.6667, 0.8333, 0.1138], ["Ga", 0.5, 0.0, 0.1138], ["Ga", 0.6667, 0.3333, 0.1138], ["Ga", 0.8333, 0.6667, 0.1138], ["Ga", 0.8333, 0.1667, 0.1138], ["N", 0.1667, 0.6667, 0.1278], ["N", 0.3333, 1.0, 0.1278], ["N", 0.1667, 0.1667, 0.1278], ["N", 0.3333, 0.5, 0.1278], ["N", 0.5, 0.8333, 0.1278], ["N", 0.5, 0.3333, 0.1278], ["N", 0.6667, 0.6667, 0.1278], ["N", 0.8333, 1.0, 0.1278], ["N", 0.6667, 0.1667, 0.1278], ["N", 0.8333, 0.5, 0.1278], ["N", 0.0, 0.8333, 0.1278], ["N", 1.0, 0.3333, 0.1278], ["Ga", 0.1667, 0.6667, 0.1707], ["Ga", 0.3333, 1.0, 0.1707], ["Ga", 0.1667, 0.1667, 0.1707], ["Ga", 0.3333, 0.5, 0.1707], ["Ga", 0.5, 0.8333, 0.1707], ["Ga", 0.5, 0.3333, 0.1707], ["Ga", 0.6667, 0.6667, 0.1707], ["Ga", 0.8333, 1.0, 0.1707], ["Ga", 0.6667, 0.1667, 0.1707], ["Ga", 0.8333, 0.5, 0.1707], ["Ga", 0.0, 0.8333, 0.1707], ["Ga", 1.0, 0.3333, 0.1707], ["N", 0.0, 0.5, 0.1847], ["N", 0.1667, 0.8333, 0.1847], ["N", 0.0, 0.0, 0.1847], ["N", 0.1667, 0.3333, 0.1847], ["N", 0.3333, 0.6667, 0.1847], ["N", 0.3333, 0.1667, 0.1847], ["N", 0.5, 0.5, 0.1847], ["N", 0.6667, 0.8333, 0.1847], ["N", 0.5, 0.0, 0.1847], ["N", 0.6667, 0.3333, 0.1847], ["N", 0.8333, 0.6667, 0.1847], ["N", 0.8333, 0.1667, 0.1847], ["Ga", 0.0, 0.5, 0.2276], ["Ga", 0.1667, 0.8333, 0.2276], ["Ga", 0.0, 0.0, 0.2276], ["Ga", 0.1667, 0.3333, 0.2276], ["Ga", 0.3333, 0.6667, 0.2276], ["Ga", 0.3333, 0.1667, 0.2276], ["Ga", 0.5, 0.5, 0.2276], ["Ga", 0.6667, 0.8333, 0.2276], ["Ga", 0.5, 0.0, 0.2276], ["Ga", 0.6667, 0.3333, 0.2276], ["Ga", 0.8333, 0.6667, 0.2276], ["Ga", 0.8333, 0.1667, 0.2276], ["N", 0.1667, 0.6667, 0.2416], ["N", 0.3333, 1.0, 0.2416], ["N", 0.1667, 0.1667, 0.2416], ["N", 0.3333, 0.5, 0.2416], ["N", 0.5, 0.8333, 0.2416], ["N", 0.5, 0.3333, 0.2416], ["N", 0.6667, 0.6667, 0.2416], ["N", 0.8333, 1.0, 0.2416], ["N", 0.6667, 0.1667, 0.2416], ["N", 0.8333, 0.5, 0.2416], ["N", 0.0, 0.8333, 0.2416], ["N", 1.0, 0.3333, 0.2416], ["H", 0.3333, 1.0, 0.264], ["H", 0.1667, 0.1667, 0.264], ["H", 0.3333, 0.5, 0.264], ["H", 0.5, 0.8333, 0.264], ["H", 0.6667, 0.6667, 0.264], ["H", 0.6667, 0.1667, 0.264], ["H", 0.8333, 0.5, 0.264], ["H", 0.0, 0.8333, 0.264], ["H", 1.0, 0.3333, 0.264], ["O", 0.7409, 0.6391, 0.8803], ["Hf", 0.3373, 0.5215, 0.9381], ["Hf", 0.5037, 0.1751, 0.6819], ["O", 0.8335, 0.6513, 0.7494], ["Be", 0.0071, 0.7361, 0.8299], ["O", 0.6022, 0.0121, 0.7883], ["O", 0.0917, 0.2817, 0.8237], ["O", 0.9694, 0.0021, 0.7498], ["O", 0.6491, 0.8301, 0.6536], ["O", 0.5025, 0.8324, 0.7004], ["O", 0.9869, 0.8275, 0.9105], ["O", 0.4312, 0.9295, 0.8655], ["O", 0.3922, 0.6905, 0.9638], ["Be", 0.1011, 0.817, 0.8891], ["Be", 0.4821, 0.6789, 0.8911], ["Hf", 0.5432, 0.9271, 0.828], ["Hf", 0.6382, 0.2011, 0.7802], ["O", 0.8529, 0.717, 0.8272], ["Hf", 0.9748, 0.6318, 0.9352], ["Hf", 0.8998, 0.5395, 0.7745], ["O", 0.491, 0.33, 0.7046], ["Hf", 0.1585, 0.9898, 0.9355], ["O", 0.7168, 0.8269, 0.7634], ["O", 0.8259, 0.3744, 0.8029], ["O", 0.533, 0.5165, 0.7599], ["O", 0.4684, 0.4952, 0.6549], ["O", 0.3667, 0.7052, 0.9098], ["Be", 0.3707, 0.0197, 0.878], ["O", 0.7958, 0.4878, 0.9129], ["O", 0.6539, 0.6573, 0.7068], ["Be", 0.8531, 0.0033, 0.951], ["Be", 0.719, 0.6003, 0.8451], ["Be", 0.3222, 0.0257, 0.7407], ["O", 0.4929, 0.0014, 0.6561], ["O", 0.3526, 0.6888, 0.6554], ["O", 0.6964, 0.8715, 0.9596], ["O", 0.8022, 0.6368, 0.958], ["O", 0.132, 0.5389, 0.8509], ["O", 0.2434, 0.1223, 0.7491], ["Hf", 0.2528, 0.7211, 0.8688], ["Hf", 0.2331, 0.3415, 0.7924], ["Be", 0.8605, 0.9541, 0.7751], ["O", 0.3283, 0.3368, 0.8647], ["O", 0.2517, 0.9487, 0.9014], ["O", 0.5644, 0.5326, 0.8342], ["Hf", 0.4736, 0.3205, 0.8397], ["Hf", 0.8127, 0.8402, 0.8957], ["Be", 0.0654, 0.1404, 0.6712], ["O", 0.111, 0.796, 0.8551], ["O", 0.3953, 0.6231, 0.8616], ["O", 0.5064, 0.9924, 0.9573], ["O", 0.6728, 0.1647, 0.7011], ["Hf", 0.2315, 0.7372, 0.7804], ["O", 0.8255, 0.1642, 0.6553], ["O", 0.3525, 0.6682, 0.7568], ["O", 0.9774, 0.8268, 0.6989], ["Hf", 0.3198, 0.3274, 0.6831], ["Hf", 0.5194, 0.6754, 0.776], ["O", 0.1233, 0.8152, 0.9599], ["O", 0.4032, 0.166, 0.8695], ["Hf", 0.3271, 0.8315, 0.6833], ["O", 0.0424, 0.6893, 0.8008], ["O", 0.3603, 0.5274, 0.8062], ["O", 0.8844, 0.0202, 0.9167], ["O", 0.5028, 0.5703, 0.9122], ["Hf", 0.5257, 0.8514, 0.9365], ["O", 0.6236, 0.8285, 0.8976], ["Be", 0.9399, 0.8581, 0.6678], ["Hf", 0.8339, 0.8255, 0.7275], ["Hf", 0.1885, 0.4063, 0.8637], ["Be", 0.4755, 0.6119, 0.8338], ["O", 0.7298, 0.0948, 0.8424], ["O", 0.995, 0.0014, 0.6537], ["O", 0.9741, 0.5006, 0.654], ["O", 0.6653, 0.3091, 0.6546], ["O", 0.3274, 0.1282, 0.9608], ["O", 0.3581, 0.1909, 0.6558], ["Hf", 0.1716, 0.4975, 0.7276], ["Hf", 0.0481, 0.222, 0.9246], ["O", 0.4655, 0.3058, 0.9165], ["Hf", 0.9121, 0.1182, 0.8422], ["O", 0.3375, 0.797, 0.8174], ["O", 0.1842, 0.4226, 0.9077], ["O", 0.14, 0.1675, 0.7014], ["O", 0.1581, 0.2858, 0.6543], ["Be", 0.732, 0.3437, 0.8297], ["O", 0.4813, 0.4908, 0.9631], ["O", 0.105, 0.6777, 0.9015], ["O", 0.807, 0.9591, 0.7024], ["O", 0.0045, 0.2301, 0.8784], ["O", 0.8768, 0.7121, 0.6525], ["O", 0.0025, 0.3675, 0.7063], ["O", 0.1647, 0.6713, 0.7037], ["O", 0.0683, 0.551, 0.7583], ["Be", 0.3392, 0.2392, 0.8922], ["O", 0.5781, 0.2303, 0.8191], ["O", 0.5751, 0.7663, 0.8182], ["O", 0.8821, 0.9328, 0.8584], ["O", 0.2557, 0.8843, 0.7569], ["O", 0.0046, 0.0053, 0.9606], ["O", 0.1704, 0.8127, 0.6554], ["O", 0.3505, 0.2533, 0.8017], ["Be", 0.8645, 0.8609, 0.8275], ["O", 0.1869, 0.1633, 0.9118], ["Hf", 0.8441, 0.336, 0.6817], ["Be", 0.113, 0.1045, 0.734], ["Be", 0.7707, 0.5156, 0.882], ["Hf", 0.6219, 0.491, 0.9327], ["O", 0.1673, 0.3522, 0.7541], ["Be", 0.3516, 0.1774, 0.7728], ["Hf", 0.5055, 0.6645, 0.6802], ["O", 0.6094, 0.3295, 0.96], ["O", 0.7201, 0.3774, 0.753], ["O", 0.8237, 0.4969, 0.7001], ["O", 0.4612, 0.1443, 0.7614], ["O", 0.3347, 0.5026, 0.7026], ["O", 0.3612, 0.0083, 0.706], ["Be", 0.4657, 0.2314, 0.9453], ["Hf", 0.6815, 0.9971, 0.6816], ["O", 0.8958, 0.9855, 0.8071], ["Hf", 0.6497, 0.4885, 0.7301], ["Hf", 0.9928, 0.6607, 0.682], ["O", 0.0061, 0.5098, 0.9601], ["O", 0.8867, 0.1597, 0.9589], ["O", 0.1833, 0.3457, 0.9597], ["O", 0.7188, 0.4381, 0.8524]]}, "definitions": "The barrier for holes is the channel's valence edge less the insulator's, and that for electrons is the insulator's conduction edge less the channel's. By our own rule, the glass's valence edge passes over one filled level for every 20 anions, which in oxides usually puts it 0.2 to 0.7 eV under the highest, and with nitrogen can put it further. Its conduction edge passes over up to as many empty levels that are spread over fewer than ten atoms.", "run_times": ["r²SCAN and HSE06 on the channel's crystal (4 atoms): 11 s on 16 vCPUs (Intel Xeon).", "melt, quench and vibrations of the glass with PET-MAD, 6 runs (112 atoms): 1,056 to 1,323 s each on 4 vCPUs (Intel Xeon).", "r²SCAN relaxation of the glass in the DFT code, 6 runs (112 atoms): 329 to 565 s each on 16 vCPUs (Intel Xeon).", "levels of the glass in the DFT code, once with HSE06 and twice with dielectric-dependent PBE0, 6 runs (112 atoms): 555 to 1,049 s each on 16 vCPUs (Intel Xeon).", "melt and quench of the insulator on the channel with PET-MAD, 10 runs (294 atoms): 587 to 2,249 s each on 16 vCPUs (AMD EPYC, Intel Xeon).", "r²SCAN relaxation of the stack in the DFT code, 10 runs (384 atoms): 339 to 1,021 s each on 16 vCPUs (Intel Xeon)."]}